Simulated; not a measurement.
{"formula": "Ba2RhPt", "space_group": "Amm2", "property": "plasma frequency and Fermi velocity", "method": {"name": "r²SCAN", "program": "The DFT code and BoltzTraP2 26.3.1", "known_error": "In our tests on 28 metals, its plasma frequencies missed the measured ones by 13% in the median and were mostly too high, most of all in the magnets Fe and FeSn, at 1.7 and 2.6 times the measured."}, "notes": ["BoltzTraP2 interpolated the bands from 1845 irreducible k-points. The sums over the Fermi surface are at 300 K, without spin–orbit coupling. The plasma frequency is Drude's, unscreened. All electrons are taken to have one mean free path λ, which isn't calculated. Correlations that make electrons heavier are left out."], "caution": "The crystal's structure or ground state is in some doubt; see the notes after the results.", "structure": {"cell": {"a": 4.817, "b": 4.805, "c": 10.712}, "sites": [["Ba", "2a", 0, 0, 0], ["Ba", "2b", 0.5, 0, 0.2892], ["Rh", "2a", 0, 0, 0.6737], ["Pt", "2b", 0.5, 0, 0.5988]], "relaxed_in": "r²SCAN", "starting_structure": "a calculated one from the Alexandria database"}, "values": {"plasma_frequency_eV": 3.14, "rms_fermi_velocity_1e5_m_per_s": 4.86, "resistivity_times_mean_free_path_1e-16_ohm_m2": 24.7, "lowest_plasma_frequency_eV": 1.93, "highest_plasma_frequency_eV": 4.56, "resistivity_times_mean_free_path_along_best_axis_1e-16_ohm_m2": 11.4, "resistivity_times_mean_free_path_along_worst_axis_1e-16_ohm_m2": 64.8}, "ground_state": {"method": "r²SCAN", "program": "dft", "energy_above_hull_meV_per_atom": 51, "magnetic_order": "none"}, "notes_on_the_results": {"notes": ["The plasma frequency is 4.56 eV along a, 2.24 along b and 1.93 along c, with a root mean square of 3.14. On their own k-mesh, these sums have 0.49 states per eV and atom at the Fermi level.", "The resistivity times λ is 11.4 × 10⁻¹⁶ Ω m² along a, 53.2 along b and 64.8 along c, with a harmonic mean of 24.7.", "The remaining notes are on the crystal's structure and ground state.", "Another structure of this formula, one from Alexandria in space group R3m, lies 50 meV per atom below the crystal."]}, "run_times": {"this_property": ["r²SCAN single point with band energies, 5 runs (4 atoms, 420 k-points): from 11 s (bands at 115 k-points) to 39 s (bands at 320 k-points) on 4 vCPUs, summing to 1.9 min.", "r²SCAN single point with band energies, 2 runs (4 atoms, 420 k-points): 13 s (bands at 754 k-points) and 31 s (bands at 1,845 k-points) on 16 vCPUs.", "BoltzTraP2, band interpolation and Boltzmann transport, 4 runs (4 atoms, 3 bands): from 3 s (115 irreducible k-points) to 21 s (1,845 irreducible k-points) on 4 vCPUs (AMD EPYC), summing to 31 s.", "Together these used 22 vCPU-minutes."]}}